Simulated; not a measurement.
{"formula": "SiC", "space_group": "P6_3mc", "property": "point defect", "of": {"defect": "Be on Si's site", "site": ["Si", "2b", "1/3", "2/3", 0.2501]}, "method": {"name": "HSE06 supercell at one k-point, with the atoms relaxed from where r²SCAN left them after a search in PBEsol, and corrected for its size, with r²SCAN's changes of energy in a larger supercell of 184 atoms", "program": "VASP 6.6.1, with our DFT code for the band gap and the permittivities, and pydefect 0.10.1 for the correction", "known_error": "This sort of defect wasn't checked systematically, but donors' levels deeper than 0.1 eV were 0.3 eV from measured ones on average, and anion vacancies' 0.5 eV; it binds localised holes less deeply than our study in r²SCAN, by up to 2 eV in the widest gaps; those tests had no larger supercell and no relaxation in the hybrid. This method failed a later check on impurities of many sorts, though it would have passed without the cases in Ge. It missed 11 of 52 measured levels, and we allowed at most a fifth. With each missed one put at a band edge, it was off by 17% of the gap on average, and a guess of mid-gap by 24%. That leaves out 54 more, which it hadn't settled or hadn't been run for. Of the 33 in hosts other than Ge it missed 2, and was off by 9%, against that guess's 24%."}, "notes": ["Each charge's spin was chosen at a k-point that splits degenerate levels, and in PBEsol unless another came close there, so a higher one may be the true one. Only the nearest neighbours are listed, so longer bonds may be left out. An element's sites are numbered in the order in which the structure lists them.", "The remaining notes are on the crystal's structure and ground state.", "A crystal with this formula and space group has been made, but this one began from another, predicted structure, and needn't have the same arrangement of atoms.", "The gap in r²SCAN is typically 20 to 30% too narrow, by our tests."], "caution": "Some of these results are doubtful; see the notes after them.", "values": {"host_band_gap_eV": 3.14, "stable_charges": [0, -1, -2], "transition_levels": [{"charges": "0/-1", "above_valence_band_eV": null, "below_conduction_band_eV": null}, {"charges": "-1/-2", "above_valence_band_eV": 1.15, "below_conduction_band_eV": 1.99}], "capture_of_a_carrier": {"charge_before": -1, "captures": "electron", "zero_phonon_line_eV": 1.99, "relaxation_energy_eV": 0.71, "mean_phonon_energy_meV": 70, "huang_rhys_factor": 10.2, "classical_barrier_to_nonradiative_capture_eV": 0.58, "emission_peak_if_radiative_eV": 1.28, "emission_width_at_300_K_eV": 0.56}}, "measured": ["Measured on SiC (phase not stated): defect level above the valence band 0.42 eV (for Be, Hall mobility, acceptor, one of two levels of double acceptor, simplified analysis, Hall measurements).", "Measured on SiC (6H, P63mc): defect level above the valence band 0.6 eV (for Be, acceptor, second of two levels, p-type, Hall effect).", "Measured on SiC (phase not stated): defect level above the valence band 0.6 eV (for Be, acceptor, second of two levels, simplified model analysis, Hall measurements)."], "structure": {"cell": {"a": 3.078, "c": 10.076}, "sites": [["Si", "2a", 0, 0, 0], ["Si", "2b", "1/3", "2/3", 0.2501], ["C", "2a", 0, 0, 0.1874], ["C", "2b", "1/3", "2/3", 0.4381]], "relaxed_in": "r²SCAN", "starting_structure": "a calculated one from the Alexandria database"}, "ground_state": {"method": "r²SCAN", "program": "our DFT code", "energy_above_hull_meV_per_atom": 0, "magnetic_order": "none"}, "notes_on_the_results": {"notes": ["Charges from +2 to −2 were calculated, in a supercell of 96 atoms whose images lie 10.1 Å apart. There, at one mean-value k-point, away from Γ, VASP relaxed 40 defect structures with PBEsol, and then, with r²SCAN, the best at each charge that the defect held. A relaxation stops, often at its first step in the second functional, once it is predicted to gain under 4 meV more in the first or 8 meV in the second, and that gain is counted. One that runs out of steps may have up to 50 meV left. The size correction (after Kumagai and Oba) uses a static permittivity of 9.8 to 10.4 by axis. Each of two sites of Si had its own search through the charges. The numbers here are for the site Si2, on which the defect costs least in PBEsol at a charge of −2.", "VASP then relaxed the perfect cell and five of the defect's structures in HSE06, on the same lattice. The perfect cell's atoms hardly moved. The valence-band top is the perfect cell's highest level, moved by r²SCAN's step from its k-point to the true top, and the gap of 3.1 eV is HSE06's by our DFT code.", "A carrier that is widely spread in r²SCAN isn't shown to be localised in the hybrid. In so small a cell its exchange with itself and the size correction then make its level too deep, so that isn't settled. In our tests such acceptors came out 0.15 to 0.35 eV deeper than measured.", "With r²SCAN, VASP also relaxed the states that are stable or nearly so in a larger supercell, of 184 atoms whose images lie 13.0 Å apart, and corrected them likewise. That changed their energies by +0.03 eV at −1 and −0.03 eV at −2. HSE06 wasn't run in that cell, and its energies at those charges are given the same changes.", "As the Fermi level rises through the gap, the defect's charge goes from 0 to −1, then −2. (0/−1) isn't settled, and came out 0.42 eV above the valence-band top and 2.72 eV below the conduction-band bottom. (−1/−2) lies 1.15 eV above the valence-band top and 1.99 eV below the conduction-band bottom. No positive state was found to be stable in the gap.", "Counting from the valence-band top, the study from r²SCAN's energies, in the same gap, has (0/−1) not settled; (−1/−2) at 1.24 eV. That study's energy at a charge of −1 isn't plain r²SCAN's, whose self-interaction tends to spread a carrier. The trapped hole's energy is taken from its orbital, as calculated in the same structure without that carrier.", "At a charge of −2, it has 4 C at 1.90 Å, where Si had 4 C at 1.89 Å. At a charge of −1, with one unpaired electron and 53% of the atoms' spin on one C, it has 3 C at 1.82 Å, where Si had 4 C at 1.89 Å (of which 1 C is now 2.29 Å away). At a charge of 0, with two unpaired electrons and 52% of the atoms' spin on three C, it has 4 C at 1.78 to 2.04 Å, where Si had 4 C at 1.89 Å.", "The defect's own relaxation in HSE06 gained 0.04 eV at 0, 0.13 eV at −1 and 0.01 eV at −2. With self-interaction taken out, the study in r²SCAN traps a hole 1.24 eV from the valence-band top, at a charge of −1. Methods can differ by half an eV or more on such a carrier, even on one structure.", "At a charge of −1 the defect can capture an electron from the conduction-band bottom, which frees 1.99 eV. The atoms then move, by 1.1 amu^½ Å in mass-weighted distance, and give 0.71 eV to phonons, so the emission peaks at 1.28 eV. Of that relaxation, 0.10 eV is the correction for the cell's size, mostly for the ions' polarisation beyond it. The motion and its forces are only those within the cell. By the forces that set off that motion, the phonons' mean energy is 70 meV, and so the Huang–Rhys factor is 10. That makes the band 0.52 eV wide at half its height in the cold, and 0.56 eV at 300 K. The two states' parabolas cross 0.58 eV up, which is the classical barrier to capture without light. Any error in HSE06's gap passes into these energies. Stiff modes rule the phonons' mean energy, so the Huang–Rhys factor is a lower bound. In our one test, HSE06 put the emission of C in GaN 0.6 eV too low.", "The levels on the other site are only for information, and are from r²SCAN's energies in the first supercell, counted from HSE06's valence-band top. On Si1 it costs 0.07 eV more in mid-gap, and has (0/−1) not settled; (−1/−2) at 1.33 eV. So a lower state on another site may have been missed.", "These further numbers aren't settled. A state at a charge of +2 isn't counted, since a carrier is held only weakly or loosely, and a distortion that wasn't calculated might trap it. If it is counted, then by HSE06's own states, at +2, 0, −1 and −2, the uncounted state at a charge of +2 misses being stable by 0.63 eV. The energy of so spread a hole depends on the cell. At its one k-point, the perfect crystal's highest filled level lies 0.13 eV below the valence-band top, and the hole gains up to 0.13 eV by exchange with itself.", "HSE06 often makes so wide a gap too narrow, by a few tenths of an eV or, in the widest, by over 2 eV, so levels may lie further from one edge or both than is given, and one just inside the true gap may be missed.", "The functionals r²SCAN, HSE06 and DD-RSH-CAM agree that this defect can turn negative (an acceptor level), and that it is stable at a charge of 0, −1 and −2. A level counts here however deep it is, and needn't dope the crystal. Further charges may be stable in r²SCAN. The one level that can be compared is (−1/−2): r²SCAN, HSE06 and DD-RSH-CAM put it 40%, 37% and 40% of the way up their gaps, and differ by 3% of the gap. Levels that aren't settled in r²SCAN or HSE06 are left out of this comparison, and the functionals may differ more on those. These results aren't independent: each hybrid starts from r²SCAN's structures and spins and tries no other charge, and r²SCAN takes HSE06's band edges.", "Across a series of dopants on Si's site in this crystal, r²SCAN, HSE06 and DD-RSH-CAM agree on the trend of the levels that all three give as values. Among 8 dopants, 39 pairs of those levels have the same charges and lie at least 5% of the gap apart in some functional, and all three put 39 of these pairs in the same order. That leaves out any level that one of them doesn't settle, on which they may agree less. On whether a dopant can turn positive, negative, both or neither anywhere in the gap, they agree for 6 of the 8 whose stable charges all three give."]}, "run_times": {"this_property": ["Our DFT code, r²SCAN single point (8 atoms, 192 k-points): 10 s on 4 vCPUs (Intel Xeon).", "Our DFT code, HSE06 single point with band energies (8 atoms, 192 k-points, bands at 2 k-points): 10 s on 16 vCPUs (Intel Xeon).", "Our DFT code, r²SCAN single point with band energies (8 atoms, 300 k-points, bands at 4 k-points): 7 s on 4 vCPUs (Intel Xeon).", "Our DFT code, r²SCAN DFPT Γ-point phonons, permittivity and Born charges with their ground state (8 atoms, 192 k-points, further k-points of its own for the field's response): 13 s on 16 vCPUs (Intel Xeon).", "pydefect, finite-size charge corrections, 57 runs: 2 to 7 s each on 4 vCPUs, summing to 2.6 min.", "Its runs, timed or not, include those on the perfect crystal, and the semilocal search for the defect's structures."]}}